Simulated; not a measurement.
{"formula": "MoN2", "space_group": "P6_3/mmc", "property": "point defect", "of": {"defect": "N vacancy"}, "method": {"name": "DD-RSH-CAM supercell at one k-point, with the atoms held where r²SCAN left them after a search in PBEsol, and corrected for its size", "program": "VASP 6.6.1, with our DFT code for the band gap and the permittivities, our DFT code for the step to the valence-band top, and pydefect 0.10.1 for the correction", "known_error": "Seven anion vacancies' levels were 0.2 eV from measured ones on average. Any check of this hybrid's levels against measurement, here or in the notes, used r²SCAN's step from the supercell's highest filled level to the valence-band top. None was repeated with the hybrid's own step, which is used here. That step is calculated in our DFT code, and is taken to be the same in VASP."}, "notes": ["Charges from +3 to −3 were calculated, in a supercell of 72 atoms whose images lie 9.7 Å apart. There, at one mean-value k-point, away from Γ, VASP relaxed ten defect structures with PBEsol, and then, with r²SCAN, the best at each charge that the defect held. A relaxation stops, often at its first step in the second functional, once it is predicted to gain under 4 meV more in the first or 8 meV in the second, and that gain is counted. One that runs out of steps may have up to 50 meV left. The size correction (after Kumagai and Oba) uses a static permittivity of 13.0 to 17.4 by axis.", "The remaining notes are on the crystal's structure and ground state.", "The gap in r²SCAN is typically 20 to 30% too narrow, by our tests."], "caution": "Some of these results are doubtful; see the notes after them.", "values": {"host_band_gap_eV": 1.47, "stable_charges": [1, 0, -1, -2], "transition_levels": [{"charges": "+1/0", "above_valence_band_eV": 0.11, "below_conduction_band_eV": 1.35}, {"charges": "0/-1", "above_valence_band_eV": 0.42, "below_conduction_band_eV": 1.05}, {"charges": "-1/-2", "above_valence_band_eV": 1.18, "below_conduction_band_eV": 0.29}]}, "structure": {"cell": {"a": 2.912, "c": 7.715}, "sites": [["Mo", "2c", "1/3", "2/3", 0.25], ["N", "4e", 0, 0, 0.0893]], "relaxed_in": "r²SCAN", "starting_structure": "a calculated one from the Open Quantum Materials Database"}, "ground_state": {"method": "r²SCAN", "program": "our DFT code", "energy_above_hull_meV_per_atom": 32, "magnetic_order": "none"}, "notes_on_the_results": {"notes": ["VASP then ran DD-RSH-CAM on five of the defect's structures and on the perfect cell, with the atoms held. Those are the states that were stable in r²SCAN or might become so, and the hybrid hasn't tested any other charge. The valence-band top is the perfect cell's highest level, moved by DD-RSH-CAM's own step from its k-point to the true top, and the gap of 1.5 eV is DD-RSH-CAM's by our DFT code. The step from the perfect cell's highest filled level to the valence-band top is 0.59 eV, by two DD-RSH-CAM runs in our DFT code on r²SCAN's structures: the perfect supercell at its one k-point, and the crystal's own cell on a k-mesh. Having only one k-point shifts that level, usually downwards through the exact exchange, and counting the step from it cancels that error. DD-RSH-CAM's share of exact exchange falls from 100% at short range to 6% at long range, which is the inverse of the crystal's electronic permittivity, and is half way between at 0.3 Å. Where a band edge is made of d levels whose shell isn't full, DD-RSH-CAM's gap can be far too wide: by 1 to 3 eV in the monoxides from MnO to NiO (Liu et al., 2020, J. Phys.: Condens. Matter 32, 015502). In our tests it is 0.7 eV too wide in TiO₂, whose shell is empty, and in LiCoO₂, whose cobalt has no moment, it is 6.5 eV where HSE06 gives 4.2.", "As the Fermi level rises through the gap, the defect's charge goes from +1 to 0, then −1, then −2. (+1/0) lies 0.11 eV above the valence-band top and 1.35 eV below the conduction-band bottom. (0/−1) lies 0.42 eV above the valence-band top and 1.05 eV below the conduction-band bottom. (−1/−2) lies 1.18 eV above the valence-band top and 0.29 eV below the conduction-band bottom.", "Counting from the valence-band top, the study from r²SCAN's energies, in HSE06's gap of 1.6 eV, has (+1/0) at 0.36 eV; (0/−1) at 0.66 eV; (−1/−2) at 1.46 eV. That puts (+1/0) 1.22 eV, (0/−1) 0.92 eV and (−1/−2) 0.12 eV below HSE06's conduction-band bottom.", "At a charge of +1, its nearest N (at first 1.38 Å away) moves about 0.15 Å inwards. At a charge of 0, with one unpaired electron and 51% of the atoms' spin on three Mo and one N, its nearest N (at first 1.38 Å away) moves about 0.05 Å inwards. At a charge of −1, its nearest N (at first 1.38 Å away) moves about 0.05 Å outwards. At a charge of −2, with one unpaired electron and 66% of the atoms' spin on two Mo, its nearest N (at first 1.38 Å away) moves about 0.05 Å outwards.", "That near the conduction-band bottom, and at so high a charge, (−1/−2) may not lie in the gap at all, given the error of the correction for the cell's size.", "The level (+1/0) lies so near the valence-band top that the charge +1 may not be stable."]}, "run_times": {"this_property": ["Our DFT code, r²SCAN DFPT permittivity and Born charges with their ground state (6 atoms, 484 k-points, further k-points of its own for the field's response): 18 s on 4 vCPUs (AMD EPYC).", "Our DFT code, RPA@r²SCAN dielectric matrix at one q-point with its ground state (6 atoms, 9 k-points, 508 empty bands, 150 eV screening cutoff): 5 s on 4 vCPUs (Intel Xeon).", "Our DFT code, DD-RSH-CAM single point (6 atoms, 324 k-points): 8 s on 16 vCPUs (AMD EPYC).", "Our DFT code, r²SCAN single point (6 atoms, 192 k-points): 5 s on 4 vCPUs (AMD EPYC).", "Our DFT code, HSE06 single point (6 atoms, 324 k-points): 10 s on 16 vCPUs (AMD EPYC).", "Our DFT code, r²SCAN single point with band energies (6 atoms, 400 k-points, bands at 4 k-points): 5 s on 4 vCPUs (AMD EPYC).", "Our DFT code, r²SCAN DFPT Γ-point phonons, permittivity and Born charges with their ground state (6 atoms, 484 k-points, further k-points of its own for the field's response): 13 s on 16 vCPUs (AMD EPYC).", "pydefect, finite-size charge corrections, 16 runs: 2 s each on 4 vCPUs (Intel Xeon), summing to 32 s.", "Our DFT code, DD-RSH-CAM single point of the perfect supercell for the step to the valence-band top (72 atoms, 1 k-point): 41 s on 16 vCPUs (Intel Xeon).", "Our DFT code, DD-RSH-CAM single point with band edges for the step to the valence-band top (6 atoms, 400 k-points): 34 s on 16 vCPUs (Intel Xeon).", "Its runs, timed or not, include those on the perfect crystal, and the semilocal search for the defect's structures."]}}